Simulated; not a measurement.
{"formula": "InAsO3", "space_group": "Pnma", "property": "relaxed structure and formation energy", "method": {"name": "r²SCAN", "program": "dft", "known_error": "On oxides and halides in our tests, it missed measured formation enthalpies by 0.07 eV per atom and volumes by 1% on average. Its competing phases and elements may have used any of our builds. Put on one zero, their energies agreed within 0.13 meV per atom in nine of ten, but about one magnetic run in fifty ended in another state."}, "notes": ["A learned potential took the relaxation's first steps, and DFT finished it. No distortion of lower symmetry was looked for, except any that an order of spins or orbitals brings, so the crystal may be unstable against one.", "The hull is built from a list of measured and predicted phases of these elements, in the same method. Most of those were relaxed by a learned potential and then loosely by DFT, which in a few left the potential's cell as it was.", "A label such as O1 counts that element's sites, in the structure's order.", "The gap in r²SCAN is typically 20 to 30% too narrow, by our tests."], "structure": {"cell": {"a": 6.139, "b": 7.914, "c": 5.156}, "sites": [["In", "4a", 0, 0, 0], ["As", "4c", 0.0129, 0.25, 0.4782], ["O", "4c", 0.0629, 0.25, 0.8217], ["O", "8d", 0.1806, 0.076, 0.3668]], "relaxed_in": "r²SCAN", "before_relaxation": {"source": "a calculated one from the Alexandria database", "space_group": "Pnma", "cell": {"a": 6.191, "b": 8.026, "c": 5.252}, "sites": [["In", "4a", 0, 0, 0], ["As", "4c", 0.0106, 0.25, 0.4797], ["O", "4c", 0.0656, 0.25, 0.8228], ["O", "8d", 0.1807, 0.0762, 0.3638]]}}, "values": {"formation_energy_eV_per_atom": -1.515, "energy_above_hull_meV_per_atom": 43, "cohesive_energy_eV_per_atom": 4.27, "band_gap_eV": 2.6, "gap_is_direct": false, "least_direct_gap_eV": 2.72, "density_g_per_cm3": 6.3, "volume_Å3_per_atom": 12.52, "magnetic_order": "none", "dimensions_of_bonding": 3, "is_polar": false, "nearest_neighbours_Å": {"As–O": 1.8, "In–O": 2.16}, "neighbours": {"In": "6 O (2 at 2.16, 2 at 2.22 and 2 at 2.27 Å) [InO₆ octahedron, angles 84 to 96°]", "As": "3 O (1 at 1.80 and 2 at 1.81 Å) [AsO₃ trigonal pyramid]", "O1": "1 As at 1.80 Å and 2 In at 2.22 Å", "O2": "1 As at 1.81 Å and 2 In at 2.16 and 2.27 Å"}, "shortest_distances_of_other_pairs_Å": {"In–In": 3.96}, "lowest_mixture_of_other_formulas": [{"formula": "As2O3", "space_group": "P2_1/c", "share_of_atoms": 0.5, "formation_energy_eV_per_atom": -1.265, "structure_is_from": "the Materials Project"}, {"formula": "In2O3", "space_group": "Ia-3", "share_of_atoms": 0.5, "formation_energy_eV_per_atom": -1.851, "structure_is_from": "the Materials Project"}], "energy_above_that_mixture_meV_per_atom": 43}, "notes_on_the_results": {"notes": ["Through its 6 O, In shares corners with 6 In (In–O–In 127 to 129°) and 6 As. Through its 3 O, As shares corners with 6 In.", "The formation energy is relative to tetragonal In, black As (not its usual form) and O₂ molecules.", "Another structure of this formula, one from Alexandria in space group R3m, lies 3 meV per atom below the crystal, which counts as a tie, and its volume is about 24% larger.", "No moments survive from a start with parallel spins.", "The band gap is indirect, from a point near k = (0, 0.42, 0) to a point near k = (0.2, 0, 0). The least direct gap lies at a point near k = (0.13, 0, 0). Here k is in the reciprocal axes of the conventional cell."]}, "run_times": {"relaxation_and_ground_state": ["The learned potential PET-MAD, first guess at the structure, which DFT may not use (20 atoms): 13 s on 4 vCPUs (AMD EPYC).", "r²SCAN single point, 2 runs (20 atoms): 17 s (36 k-points, spin-polarised) and 18 s (144 k-points) on 4 vCPUs (AMD EPYC).", "r²SCAN relaxation (20 atoms, 36 k-points, 7 steps): 19 s on 4 vCPUs (AMD EPYC).", "r²SCAN single point with band energies (20 atoms, 36 k-points, bands at 73 k-points): 10 s on 16 vCPUs (AMD EPYC).", "r²SCAN single point with band energies, 2 runs (20 atoms, 36 k-points): 8 s (bands at 7 k-points) and 11 s (bands at 12 k-points) on 4 vCPUs (AMD EPYC).", "Together these used 8.4 vCPU-minutes."]}}